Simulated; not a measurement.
{"formula": "Cu6TaNbSe8", "space_group": "F-43m", "property": "point defect", "of": {"defect": "Cu on Ta's site"}, "method": {"name": "r²SCAN supercell at one k-point, searched from several starting structures in PBEsol, corrected for its size, and set against HSE06's band edges", "program": "VASP 6.6.1, with our DFT code for the band edges and the permittivity, and pydefect 0.10.1 for the correction"}, "notes": ["The remaining notes are on the crystal's structure and ground state.", "r²SCAN puts Cu's and Ag's filled d levels too high, so such a compound's gap is typically 0.6 to 1.1 eV too narrow, and can close."], "caution": "Some of these results are doubtful; see the notes after them.", "structure": {"cell": {"a": 11.33}, "sites": [["Cu", "24f", 0.2503, 0, 0], ["Ta", "4a", 0, 0, 0], ["Nb", "4b", 0.5, 0.5, 0.5], ["Se", "16e", 0.1245, 0.1245, 0.1245], ["Se", "16e", 0.6247, 0.6247, 0.6247]], "relaxed_in": "r²SCAN", "starting_structure": "a calculated one from the Materials Project"}, "values": {"host_band_gap_eV": 2.3, "stable_charges": null, "transition_levels": [{"charges": "+1/0", "above_valence_band_eV": null, "below_conduction_band_eV": null}, {"charges": "0/-1", "above_valence_band_eV": null, "below_conduction_band_eV": null}, {"charges": "-1/-2", "above_valence_band_eV": 2.0, "below_conduction_band_eV": 0.3}], "formation_energy_with_fermi_level_at_valence_band_top_eV": {"+1": null, "0": null, "-1": 2.22, "-2": 4.22, "-3": 6.99}, "formation_energy_with_fermi_level_in_mid_gap_eV": 1.07, "growth_for_these_energies": {"favours_the_defect": "most", "chemical_potentials_from_elements_at_0_K_eV": {"Cu": -0.14, "Ta": -3.31}, "in_equilibrium_with": ["solid Cu₃NbSe₄ from the Materials Project", "solid CuSe from our own calculations"]}, "opposite_growth": {"chemical_potentials_from_elements_at_0_K_eV": {"Cu": 0.0, "Ta": -1.2}, "in_equilibrium_with": ["elemental Cu", "solid Cu₃TaSe₄ from the Materials Project", "solid Nb₅Se₈ (structure by analogy)"], "adds_to_formation_energy_eV": 1.97}, "unpaired_electrons": {"+1": 1, "0": null, "-1": 3, "-2": 2}}, "ground_state": {"method": "r²SCAN", "program": "our DFT code", "energy_above_hull_meV_per_atom": 0, "magnetic_order": "none"}, "notes_on_the_results": {"notes": ["Charges from +2 to −4 were calculated, in a supercell of 64 atoms whose images lie 11.3 Å apart. There, at one mean-value k-point, away from Γ, VASP relaxed 22 defect structures with PBEsol, and then, with r²SCAN, the best at each charge that the defect held. A relaxation stops, often at its first step in the second functional, once it is predicted to gain under 4 meV more in the first or 8 meV in the second, and that gain is counted. One that runs out of steps may have up to 50 meV left. The size correction (after Kumagai and Oba) uses a static permittivity of 7.0.", "Aligned by the mean electrostatic potential, HSE06's valence-band top lies 0.51 eV below r²SCAN's, and its conduction-band bottom 0.17 eV above r²SCAN's, whose gap is 1.63 eV with the supercell's settings. These values leave out spin–orbit coupling, which narrows the ground state's gap by 0.02 eV. Unless it is said below, a deep level stays put while those edges move, so its depth changes by that edge's shift.", "At a charge of −2, with two unpaired electrons and 57% of the atoms' spin on one Cu and four Se, it has 4 Se at 2.44 to 2.47 Å and 6 Cu at 2.64 to 2.88 Å, where Ta had 4 Se at 2.44 Å and 6 Cu at 2.84 Å. At a charge of −1, with three unpaired electrons and 61% of the atoms' spin on two Cu and four Se, it has 4 Se at 2.42 Å and 6 Cu at 2.77 Å, where Ta had 4 Se at 2.44 Å and 6 Cu at 2.84 Å. At a charge of 0, with two unpaired electrons and 78% of the atoms' spin on four Se and four Cu, it has 4 Se at 2.40 Å and 6 Cu at 2.74 to 2.82 Å, where Ta had 4 Se at 2.44 Å and 6 Cu at 2.84 Å. At a charge of +1, with one unpaired electron and 62% of the atoms' spin on one Se and four Cu, it has 4 Se at 2.38 Å and 6 Cu at 2.71 to 2.84 Å, where Ta had 4 Se at 2.44 Å and 6 Cu at 2.84 Å.", "The following capture's numbers are only for information, and aren't settled, since the energy of one of its two charges isn't. At a charge of 0 the defect can capture an electron from the conduction-band bottom, which frees 1.21 eV. The atoms then move, by 1.0 amu^½ Å in mass-weighted distance, and give 0.03 eV to phonons, so the emission peaks at 1.18 eV. They relax too little within the cell for the phonons' energy to be told from noise, but by a classical estimate the band is 0.09 eV wide at half its height at 300 K. As it came, that energy is 22 meV, for a Huang–Rhys factor of 1.4, which is only for information. The two states' parabolas cross 11.7 eV up, which is the classical barrier to capture without light. Any error in HSE06's gap passes into these energies. This isn't the light of a transition within Cu's own d or f shells, which wasn't calculated. With so little relaxation the barrier can't be told from noise either. In our tests in GaN, this method's emission peaks were 0.15 to 0.9 eV too low.", "Where Cu has a partly filled d or f shell, its levels are less sure, since r²SCAN misplaces such a shell. The spin isn't settled, since with no unpaired electrons the charge of 0 lies only about 0.04 eV higher than with two.", "This method gives each carrier all of its band edge's move from r²SCAN to HSE06, or none of it, though a carrier may really take a part. Carriers that several atoms near the defect share are given none, which may leave the calculated state too low at a charge of +2, +1 and 0. So the energy at a charge of +2, +1 or 0 turns on that, and isn't settled. That leaves the list of stable charges and the levels (+1/0) and (0/−1) unsettled.", "These numbers aren't settled, and are only for information. The charges that came out stable are +1, 0, −1 and −2. With the Fermi level at the valence-band top, the formation energy came out at 0.79 eV at a charge of +2, 0.66 eV at +1 and 1.13 eV at 0. Counted from the valence-band top, the runs put the level (+1/0) at 0.47 eV and the level (0/−1) at 1.09 eV.", "With the Fermi level at the valence-band top, the formation energy is 10.20 eV at a charge of −4. By these runs that charge is never stable, and in a larger cell the defect may not keep it.", "With the Fermi level less than 0.19 eV below the conduction-band bottom its energy is below zero, so it would form until it had pushed the Fermi level back.", "The size correction reaches 2.3 eV, so the energy at a charge of −3 is less sure. Each charge's spin was chosen at a k-point that splits degenerate levels, and in PBEsol unless another came close there, so a higher one may be the true one. Only the nearest neighbours are listed, so longer bonds may be left out."], "on_the_method": {"known_error": "This sort of defect wasn't checked systematically, but donors' levels deeper than 0.1 eV were 0.4 eV from measured ones on average, and anion vacancies' 0.6 eV; formation energies were 0.5 eV off for Schottky and Frenkel pairs, nearly all in halides, and a like calculation of neutral oxygen vacancies was 0.8 eV off."}}, "run_times": {"this_property": ["Our DFT code, r²SCAN single point (16 atoms, 3×3×3 k-mesh): 14 s on 4 vCPUs (AMD EPYC).", "Our DFT code, HSE06 single point with band energies (16 atoms, 3×3×3 k-mesh, bands at 1 k-point): 56 s on 16 vCPUs (AMD EPYC).", "Our DFT code, r²SCAN single point with band energies (16 atoms, 4×4×4 k-mesh, bands at 4 k-points): 25 s on 4 vCPUs (AMD EPYC).", "Our DFT code, r²SCAN DFPT Γ-point phonons, permittivity and Born charges with their ground state (16 atoms, 4×4×4 k-mesh, further k-points of its own for the field's response): 63 s on 16 vCPUs (AMD EPYC).", "pydefect, finite-size charge corrections, 26 runs: 2 to 3 s each on 4 vCPUs, summing to 60 s.", "Its runs, timed or not, include those on the perfect crystal, and any on an element, but not those behind its hull of competing phases."]}}